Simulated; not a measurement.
{"formula": "Pb6(BAs4O16)(AsO4)", "space_group": "P-4", "property": "relaxed structure and formation energy", "method": {"name": "r²SCAN", "program": "dft", "known_error": "On oxides and halides in our tests, it missed measured formation enthalpies by 0.07 eV per atom and volumes by 1% on average. Its competing phases and elements may have used one too. Put on one zero, their energies agreed within 0.13 meV per atom in nine of ten, but about one magnetic run in fifty ended in another state."}, "notes": ["The values with spin–orbit coupling rest on a further run, with no atom moved. All the others leave it out. In our tests on four compounds of Pb, formation energies lay 0.12 eV per atom below measured enthalpies on average without the coupling, and 0.03 below with it.", "The hull is built from a list of measured and predicted phases of these elements, in the same method. Most of those were relaxed by a learned potential and then loosely by DFT, which in a few left the potential's cell as it was.", "Without spin–orbit coupling, which lowers free atoms of Tl, Pb, Bi and Po, the cohesive energy is too high.", "A label such as Pb1 counts that element's sites, in the structure's order.", "The gap in r²SCAN is typically 20 to 30% too narrow, by our tests.", "With spin–orbit coupling a gap in r²SCAN is usually too narrow, so it needn't be nearer the real one than the gap without."], "caution": "Some of these results are doubtful; see the notes after them.", "values": {"formation_energy_eV_per_atom": -1.532, "energy_above_hull_meV_per_atom": 0, "cohesive_energy_eV_per_atom": 4.48, "band_gap_eV": 3.66, "gap_is_direct": false, "least_direct_gap_eV": 3.73, "density_g_per_cm3": 6.36, "volume_Å3_per_atom": 15.89, "magnetic_order": "none", "formation_energy_with_spin_orbit_eV_per_atom": -1.465, "band_gap_with_spin_orbit_eV": 3.41, "least_direct_gap_with_spin_orbit_eV": 3.48, "dimensions_of_bonding": 3, "is_polar": false, "nearest_neighbours_Å": {"B–O": 1.47, "As–O": 1.66, "Pb–O": 2.41}, "neighbours": {"Pb1": "6 O (2 at 2.48, 2 at 2.52 and 2 at 2.65 Å)", "Pb2": "7 O at 2.41 to 2.91 Å [1 more O at 3.26 Å]", "B": "4 O at 1.47 Å", "As1 and As2": "4 O at 1.66 to 1.75 Å [AsO₄ tetrahedron, angles 102 to 115°]", "O1, O2 and O4": "1 As at 1.66 to 1.69 Å and 2 Pb at 2.41 to 2.73 Å", "O3": "1 B at 1.47 Å, 1 As at 1.75 Å (B–O–As 129°) and 1 Pb at 2.79 Å", "O5": "1 As at 1.69 Å and 3 Pb (1 at 2.45, 1 at 2.78 and 1 at 2.91 Å)"}, "lowest_mixture_of_other_formulas": [{"formula": "Pb3(AsO4)2", "space_group": "P2_1/c", "share_of_atoms": 0.66, "formation_energy_eV_per_atom": -1.453, "structure_is_from": "the Materials Project"}, {"formula": "PbAs2O6", "space_group": "P-31m", "share_of_atoms": 0.246, "formation_energy_eV_per_atom": -1.393, "structure_is_from": "the Materials Project"}, {"formula": "PbB4O7", "space_group": "Pmn2_1", "share_of_atoms": 0.094, "formation_energy_eV_per_atom": -2.424, "structure_is_from": "the Materials Project"}], "energy_above_that_mixture_meV_per_atom": -3}, "measured": ["Measured on Pb6(AsO4)(B(AsO4)4) (phase not stated): density 6.476 g/cm³ (single crystal, X-ray density)."], "structure": {"cell": {"a": 7.226, "c": 9.739}, "sites": [["Pb", "2g", 0, 0.5, 0.5313], ["Pb", "4h", 0.3353, 0.277, 0.8242], ["B", "1a", 0, 0, 0], ["As", "1d", 0.5, 0.5, 0.5], ["As", "4h", 0.226, 0.1975, 0.1979], ["O", "4h", 0.1397, 0.3572, 0.303], ["O", "4h", -0.005, 0.7186, 0.7276], ["O", "4h", 0.0457, 0.1647, 0.0811], ["O", "4h", 0.4187, 0.6735, 0.3999], ["O", "4h", 0.3998, 0.2931, 0.1051]], "relaxed_in": "r²SCAN", "before_relaxation": {"source": "a calculated one from the Materials Project", "space_group": "P-4", "cell": {"a": 7.337, "c": 10.29}, "sites": [["Pb", "2g", 0, 0.5, 0.4968], ["Pb", "4h", 0.2968, 0.298, 0.8086], ["B", "1a", 0, 0, 0], ["As", "1d", 0.5, 0.5, 0.5], ["As", "4h", 0.1833, 0.2072, 0.2146], ["O", "4h", 0.0174, 0.2983, 0.3126], ["O", "4h", 0.0213, 0.7102, 0.7218], ["O", "4h", 0.0456, 0.1655, 0.076], ["O", "4h", 0.3435, 0.6315, 0.4161], ["O", "4h", 0.345, 0.3632, 0.1674]]}}, "notes_on_the_results": {"notes": ["DFT reaches this structure both by itself and after a learned potential has taken the relaxation's first steps. No distortion of lower symmetry was looked for, except any that an order of spins or orbitals brings, so the crystal may be unstable against one.", "The crystal's relaxation moved far from the starting structure.", "Through its 6 O, Pb1 shares edges with 2 Pb, and corners with 2 Pb (Pb–O–Pb 102°) and 6 As. Through its 7 O, Pb2 shares edges with 4 Pb and 1 As, and corners with 1 Pb, 1 B and 5 As. Through its 4 O, B shares corners with 4 Pb and 4 As. Through its 4 O, As1 shares corners with 8 Pb. Through its 4 O, As2 shares an edge with 1 Pb, and corners with 6 Pb and 1 B.", "The formation energy is relative to fcc Pb, α-rhombohedral B, black As (not its usual form) and O₂ molecules.", "Another structure of this formula, one from the Materials Project in space group P-4 too but with its atoms arranged differently, lies 10 meV per atom above the crystal.", "No moments survive from a start with parallel spins.", "The band gap is indirect, from X to a point near k = (0.5, 0.5, 0.27). The least direct gap lies at M. Here k is in the reciprocal axes of the conventional cell.", "Its band edges weren't searched for again with spin–orbit coupling, so its gap with that may be too wide."]}, "run_times": {"relaxation_and_ground_state": ["The learned potential PET-MAD, first guess at the structure, which DFT may not use (32 atoms): 17 s on 4 vCPUs (AMD EPYC).", "r²SCAN single point, 3 runs (32 atoms): from 17 s (3×3×3 k-mesh, spin-polarised) to 24 s (36 k-points, spin-polarised) on 16 vCPUs (AMD EPYC), summing to 61 s.", "r²SCAN single point (32 atoms, 18 k-points): 13 s on 4 vCPUs (AMD EPYC).", "r²SCAN relaxation, 2 runs (32 atoms): 33 s (18 k-points, 13 steps) and 44 s (36 k-points, 12 steps) on 16 vCPUs (AMD EPYC).", "r²SCAN single point with band energies, 2 runs (32 atoms, 36 k-points): 22 s (bands at 14 k-points) and 26 s (bands at 33 k-points) on 16 vCPUs (AMD EPYC).", "r²SCAN+SOC single point with band energies (32 atoms, 18 k-points, bands at 11 k-points): 36 s on 16 vCPUs (AMD EPYC).", "Together these used 61 vCPU-minutes."]}}